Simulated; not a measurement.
{"formula": "ZrPdAl2", "space_group": "P4/mmm", "property": "relaxed structure and formation energy", "method": {"name": "r²SCAN", "program": "dft", "known_error": "On alloys and other crystals with few anions or none in our tests, it missed measured formation enthalpies by 0.05 eV per atom and volumes by 1.5% on average. Its competing phases and elements may have used any of our builds. Put on one zero, their energies agreed within 0.13 meV per atom in nine of ten, but about one magnetic run in fifty ended in another state."}, "notes": ["A learned potential took the relaxation's first steps, and DFT finished it. No distortion of lower symmetry was looked for, except any that an order of spins or orbitals brings, so the crystal may be unstable against one.", "The hull is built from a list of measured and predicted phases of these elements, in the same method. Most of those were relaxed by a learned potential and then loosely by DFT, which in a few left the potential's cell as it was.", "In our tests the cohesive energies of 22 transition metals missed by 0.4 eV per atom on average, and a compound carries its elements' errors in proportion.", "The states at the Fermi level are averaged over about 0.1 eV.", "The formation energy is relative to ω-Zr (lower in r²SCAN than its usual form), fcc Pd (ferromagnetic in r²SCAN, unlike the real metal; the moments lower that metal by about 10 meV per Pd atom) and fcc Al."], "structure": {"cell": {"a": 3.058, "c": 7.101}, "sites": [["Zr", "1a", 0, 0, 0], ["Pd", "1b", 0, 0, 0.5], ["Al", "2h", 0.5, 0.5, 0.2884]], "relaxed_in": "r²SCAN", "before_relaxation": {"source": "a calculated one from the Alexandria database", "space_group": "P4/mmm", "cell": {"a": 3.069, "c": 7.159}, "sites": [["Zr", "1a", 0, 0, 0], ["Pd", "1b", 0, 0, 0.5], ["Al", "2h", 0.5, 0.5, 0.2864]]}}, "values": {"formation_energy_eV_per_atom": -0.733, "energy_above_hull_meV_per_atom": 66, "cohesive_energy_eV_per_atom": 4.98, "band_gap_eV": 0.0, "states_at_fermi_level_per_eV_per_atom": 0.31, "unenhanced_sommerfeld_coefficient_mJ_per_K2_per_mol_of_atoms": 0.73, "density_g_per_cm3": 6.29, "volume_Å3_per_atom": 16.6, "magnetic_order": "none", "dimensions_of_bonding": 3, "is_polar": false, "nearest_neighbours_Å": {"Pd–Al": 2.63, "Zr–Al": 2.98}, "neighbours": {"Zr": "8 Al at 2.98 Å and 4 Zr at 3.06 Å [cuboctahedron]", "Pd": "8 Al at 2.63 Å and 4 Pd at 3.06 Å [distorted cuboctahedron]", "Al": "4 Pd at 2.63 Å, 4 Zr at 2.98 Å and 5 Al (1 at 3.01 and 4 at 3.06 Å)"}, "shortest_distances_of_other_pairs_Å": {"Zr–Pd": 3.55}, "lowest_mixture_of_other_formulas": [{"formula": "Zr2PdAl3", "space_group": "P6_3/mmc", "share_of_atoms": 0.75, "formation_energy_eV_per_atom": -0.757, "structure_is_by_analogy": true}, {"formula": "PdAl", "space_group": "P2_13", "share_of_atoms": 0.25, "formation_energy_eV_per_atom": -0.926, "structure_is_from": "the Materials Project"}], "energy_above_that_mixture_meV_per_atom": 66}, "notes_on_the_results": {"notes": ["Another structure of this formula, one from Alexandria in space group Cmcm, lies 31 meV per atom below the crystal. That structure has a formation energy of −0.764 eV per atom and 17.1 Å³ per atom, and is listed with 8 atoms in its primitive cell. On its own mesh of k-points, that structure's gap is zero in r²SCAN.", "No lower state came from starting with parallel or opposed spins."]}, "run_times": {"relaxation_and_ground_state": ["The learned potential PET-MAD, first guess at the structure, which DFT may not use (4 atoms): 7 s on 4 vCPUs (AMD EPYC).", "r²SCAN single point, 10 runs: from 5 s (4 atoms, 512 k-points, light settings) to 15 s (8 atoms, 256 k-points, spin-polarised, light settings) on 4 vCPUs, summing to 82 s.", "r²SCAN relaxation (4 atoms, 576 k-points, 5 steps): 9 s on 4 vCPUs (Intel Xeon).", "r²SCAN relaxation (4 atoms, 3,072 k-points, 5 steps): 8 s on 16 vCPUs (Intel Xeon).", "r²SCAN single point with band energies (4 atoms, 648 k-points, bands at 288 k-points): 6 s on 4 vCPUs (Intel Xeon).", "Together these used 9.1 vCPU-minutes."]}}